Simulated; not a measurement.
{"formula": "BaTiF6", "space_group": "Fm-3m", "property": "electric field gradients and quadrupole couplings", "method": {"name": "r²SCAN", "program": "dft", "known_error": "In our tests on 74 crystals, 83 quadrupole couplings of various elements lay typically 10% from the measured ones, and within 25% four times in five, though small ones can be far off."}, "notes": ["The gradients are for atoms at rest. Vzz is the tensor's principal value of largest size.", "The remaining notes are on the crystal's structure and ground state.", "The gap of a halide in r²SCAN is typically 25 to 35% too narrow, by our tests."], "values": {"sites": {"Ba": {"Vzz_1e21_V_per_m2": 0.0}, "Ti": {"Vzz_1e21_V_per_m2": 0.0}, "F": {"Vzz_1e21_V_per_m2": 5.55, "asymmetry": 0.0, "Vzz_axis": "along ⟨100⟩ (towards a neighbouring Ti)"}}}, "structure": {"cell": {"a": 8.936}, "sites": [["Ba", "4a", 0, 0, 0], ["Ti", "4b", 0.5, 0.5, 0.5], ["F", "24e", 0.2905, 0, 0]], "relaxed_in": "r²SCAN", "starting_structure": "a calculated one from the Alexandria database"}, "ground_state": {"method": "r²SCAN", "program": "dft", "energy_above_hull_meV_per_atom": 71, "magnetic_order": "none"}, "notes_on_the_results": {"notes": ["Among the atoms of F, Vzz lies along 3 different directions.", "By Löwdin's projections, F's p orbital along the axis of Vzz holds 1.80 electrons, and the two across it 1.89 each on average. These counts move charge from anions to cations, so they compare only between sites with like neighbours, and to about 0.03 electron. In our tests an imbalance of under 0.2 electron followed the gradient poorly.", "The remaining notes are on the crystal's structure and ground state.", "The crystal lies 71 meV per atom above another structure of this formula, one from the Materials Project in space group R-3m."]}, "run_times": {"this_property": ["r²SCAN single point with electric field gradients (8 atoms, 6×6×6 k-mesh): 5 s on 4 vCPUs (AMD EPYC).", "r²SCAN single point (8 atoms, 6×6×6 k-mesh): 5 s on 4 vCPUs (AMD EPYC).", "Together these used 40 vCPU-seconds."]}}